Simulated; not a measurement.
{"material": "Rh₂Sn on GaN(10-10)", "family": "contacts to nitride semiconductors", "design": {"semiconductor": "GaN", "face": "(10-10)", "contact": "Rh2Sn"}, "name": "Rh₂Sn on GaN(10-10)", "semiconductor": "GaN", "semiconductor_face": "(10-10)", "contact": "Rh2Sn", "contact_structure": "relaxed from COD 1522864", "contact_space_group": "Pnma", "spin": "none, so any magnetic order is left out", "terminating_element": null, "segregated_element": null, "method": "Periodic cells of alternating semiconductor and contact, each with two interfaces and its own orientation of the contact, which takes the strain. The learned potential PET-MAD chose each cell's endings and arrangement. Our DFT code then relaxed all but the semiconductor's middle in r²SCAN (PAW, 480 eV). A barrier joins r²SCAN's Fermi level to the bulk's HSE06 band edges through the electrostatic potential in that middle, with spin–orbit coupling in the valence edge. It and the interface energy are means of the cell's two interfaces. The interface energy is against the bulk semiconductor and the strained contact, whose strain energy is the learned potential's, at the chemical potentials given, which are in the middle of any range that is left free, and against the pure element for any added atoms. That with no reservoir has each cell at the potentials that favour it least, of those that the two crystals allow. A relaxation has settled once its forces are under 0.12 eV/Å and the next step promises under 0.03 eV, or once they are under 0.35 eV/Å and two steps have gained under 0.03 eV.", "check_against_measurements": {"summary": "This method failed its comparison with measurements on such contacts. Against published electron barriers of 13 contacts on GaN and AlN, it was 1.16 eV off (root mean square), though studies of n-type and p-type layers differ by more than that among themselves. Within one study, the difference between two contacts was 1.00 eV off, which is worse than the 0.42 eV of predicting none. AlGaN₂, BN, most compounds and interface energies are unchecked. That comparison came before the search was made to favour stoichiometric faces, and a rerun of most of its cases was still worse than predicting none. The calculated gaps of GaN and AlN are 3.15 and 5.61 eV, against a measured 3.43 (Liu et al., MRS Proceedings) and 6.02 (Physical Review B 82, 075208, 2010). So these values are this method's, and aren't known to be a real contact's.", "properties": {}}, "notes": ["every interface is clean and at 0 K; the search lets the outer 3 to 4 Å of each crystal mix, which for a reactive metal can take up most or all of the contact, as that may be only 11 Å thick", "the search is short and can miss the lowest arrangement, and the barriers have no image lowering or band bending", "the k-mesh is shifted to leave out the zone's centre, so states at a band's very edge aren't sampled; a negative barrier means that the Fermi level lies in the band, and its size is rough", "VASP supplied the band edges' small steps from the k-mesh to the true extrema, and the spin–orbit shift", "in choosing the cells, any more or less N than a stoichiometric face has was priced at whichever end of the semiconductor's range of chemical potentials favours it least"], "electron_barrier_eV": 1.6, "hole_barrier_eV": 1.56, "hse06_band_gap_eV": 3.15, "interface_energy_J_per_m2": 1.54, "interface_energy_with_no_reservoir_J_per_m2": 1.74, "values_are": "means over the cells", "cells_without_a_result": 0, "barrier_standard_error_eV": 0.19, "barrier_standard_error_is": "from the 0.27 eV by which such a contact's cells usually scatter", "chemical_potentials_against_the_elements_eV": {"Ga": -0.65, "N": -0.65, "Rh": -0.31, "Sn": -0.62}, "cells": [{"contact_face": "(001)", "contact_strains_percent": [0.6, -6.3], "area_angstrom2": 66.2, "formula": "Ga64N64Rh44Sn24", "electron_barrier_eV": 1.63, "hole_barrier_eV": 1.52, "interface_energy_J_per_m2": 1.47, "k_mesh": [6, 2, 1], "largest_force_eV_per_angstrom": 0.064, "relaxation_settled": true, "thickest_mixed_layer_angstrom": 0.0, "contact_atoms": 68, "contact_atoms_over_3.6_angstrom_from_the_semiconductors": 54, "structure_from_the_learned_potential": {"lattice_angstrom": [[0.0, 5.194, 0.0], [-12.754, 0.0, 0.0], [-2.117, 0.01, 38.758]], "species": ["Rh", "Rh", "Rh", "Rh", "Rh", "Rh", "Sn", "Sn", "Sn", "Rh", "Rh", "Rh", "Rh", "Rh", "Rh", "Sn", "Sn", "Sn", "Rh", "Ga", "Ga", "Ga", "Ga", "N", "N", "N", "N", "N", "N", "Ga", "Ga", "N", "N", "Ga", "Ga", "Ga", "Ga", "N", "N", "Ga", "Ga", "N", "N", "N", "N", "N", "Ga", "N", "Ga", "Ga", "Ga", "Ga", "N", "Ga", "N", "Ga", "N", "Ga", "N", "Ga", "N", "Ga", "N", "Ga", "N", "Ga", "N", "Ga", "N", "Ga", "N", "Ga", "N", "Ga", "N", "Ga", "N", "Ga", "N", "Ga", "N", "Ga", "N", "Ga", "N", "Ga", "N", "Ga", "N", "Ga", "N", "Ga", "N", "Ga", "N", "Ga", "N", "Ga", "N", "Ga", "N", "Ga", "N", "Ga", "N", "Ga", "N", "Ga", "N", "Ga", "N", "Ga", "N", "Ga", "N", "Ga", "Ga", "Ga", "N", "Ga", "N", "N", "N", "N", "N", "Ga", "Ga", "N", "N", "Ga", "Ga", "Ga", "Ga", "N", "N", "Ga", "Ga", "N", "N", "N", "N", "N", "N", "Ga", "Ga", "Ga", "Ga", "Rh", "Sn", "Sn", "Sn", "Rh", "Rh", "Rh", "Rh", "Rh", "Rh", "Sn", "Sn", "Sn", "Rh", "Rh", "Rh", "Rh", "Rh", "Rh", "Sn", "Sn", "Sn", "Rh", "Rh", "Rh", "Rh", "Rh", "Rh", "Sn", "Sn", "Sn", "Rh", "Rh", "Rh", "Rh", "Rh", "Rh", "Sn", "Sn", "Sn", "Rh", "Rh", "Rh", "Rh", "Rh", "Rh", "Sn", "Sn", "Sn"], "cartesian_positions_angstrom": [[-4.786, 4.755, -15.479], [-9.043, 4.798, -15.421], [-0.528, 4.794, -15.419], [-4.784, 2.144, -15.094], [-9.029, 2.213, -15.056], [-0.542, 2.21, -15.056], [-11.162, 0.984, -14.097], [-2.616, 0.955, -13.988], [-6.958, 0.957, -13.99], [-11.16, 3.662, -13.748], [-2.735, 3.59, -13.766], [-6.836, 3.593, -13.766], [-4.787, 0.282, -12.772], [-0.54, 0.262, -12.586], [-9.034, 0.261, -12.585], [-4.787, 2.855, -12.194], [-0.862, 2.887, -12.082], [-8.708, 2.888, -12.082], [-11.16, 1.982, -11.642], [-4.785, 5.244, -10.264], [-1.517, 5.226, -10.196], [-8.052, 5.225, -10.196], [-11.161, 5.193, -10.132], [-4.783, 3.259, -10.084], [-1.549, 3.26, -10.051], [-8.017, 3.259, -10.052], [-11.16, 3.258, -9.998], [-3.164, 0.645, -9.292], [-6.406, 0.644, -9.292], [-3.168, 2.596, -9.239], [-6.398, 2.596, -9.239], [-12.742, 0.646, -9.139], [-9.579, 0.646, -9.138], [-12.747, 2.591, -9.101], [-9.573, 2.591, -9.101], [-3.184, 5.194, -7.42], [-6.383, 5.194, -7.42], [-3.186, 3.234, -7.387], [-6.381, 3.233, -7.387], [-0.001, 5.187, -7.317], [-9.565, 5.187, -7.316], [-9.567, 3.239, -7.283], [0.0, 3.239, -7.283], [-4.784, 0.636, -6.489], [-1.616, 0.64, -6.443], [-7.951, 0.64, -6.442], [-4.782, 2.6, -6.468], [-11.16, 0.64, -6.407], [-1.615, 2.596, -6.426], [-7.951, 2.597, -6.426], [-11.16, 2.591, -6.392], [-4.782, 0.005, -4.626], [-4.783, 3.235, -4.618], [-1.6, 0.001, -4.601], [-1.599, 3.239, -4.592], [-11.159, -0.002, -4.58], [-11.16, 3.242, -4.571], [-7.965, 0.001, -4.6], [-7.967, 3.239, -4.592], [-6.377, 2.599, -3.682], [-6.377, 0.642, -3.682], [-3.188, 2.599, -3.682], [-3.188, 0.642, -3.682], [0.0, 2.599, -3.682], [0.0, 0.642, -3.682], [-9.565, 2.599, -3.682], [-9.565, 0.642, -3.682], [-3.188, 0.002, -1.841], [-3.188, 3.239, -1.841], [0.0, 0.002, -1.841], [0.0, 3.239, -1.841], [-9.565, 0.002, -1.841], [-9.565, 3.239, -1.841], [-6.377, 0.002, -1.841], [-6.377, 3.239, -1.841], [-4.783, 2.599, -0.92], [-4.783, 0.642, -0.92], [-1.594, 2.599, -0.92], [-1.594, 0.642, -0.92], [-11.16, 2.599, -0.92], [-11.16, 0.642, -0.92], [-7.971, 2.599, -0.92], [-7.971, 0.642, -0.92], [-1.594, 0.002, 0.92], [-1.594, 3.239, 0.92], [-11.16, 0.002, 0.92], [-11.16, 3.239, 0.92], [-7.971, 0.002, 0.92], [-7.971, 3.239, 0.92], [-4.783, 0.002, 0.92], [-4.783, 3.239, 0.92], [-3.188, 2.599, 1.841], [-3.188, 0.642, 1.841], [0.0, 2.599, 1.841], [0.0, 0.642, 1.841], [-9.565, 2.599, 1.841], [-9.565, 0.642, 1.841], [-6.377, 2.599, 1.841], [-6.377, 0.642, 1.841], [0.0, 0.002, 3.682], [0.0, 3.239, 3.682], [-9.565, 0.002, 3.682], [-9.565, 3.239, 3.682], [-6.377, 0.002, 3.682], [-6.377, 3.239, 3.682], [-3.188, 0.002, 3.682], [-3.188, 3.239, 3.682], [-1.588, 2.601, 4.601], [-1.59, 0.644, 4.592], [-11.159, 2.604, 4.626], [-11.16, 0.64, 4.618], [-7.976, 2.601, 4.601], [-7.976, 0.644, 4.592], [-4.782, 2.597, 4.581], [-4.783, 0.647, 4.57], [-4.782, 5.195, 6.393], [-1.574, 5.201, 6.427], [-7.99, 5.2, 6.427], [-4.782, 3.245, 6.407], [-11.159, 5.204, 6.467], [-7.991, 3.244, 6.442], [-1.573, 3.245, 6.442], [-11.159, 3.241, 6.488], [-3.19, 0.652, 7.283], [-6.376, 0.652, 7.284], [-6.376, 2.601, 7.318], [-3.187, 2.601, 7.318], [-0.003, 0.646, 7.386], [-9.562, 0.646, 7.386], [-9.558, 2.606, 7.42], [-0.004, 2.607, 7.42], [-6.368, 5.202, 9.102], [-3.196, 5.203, 9.102], [-6.363, 3.258, 9.139], [-3.2, 3.258, 9.138], [-9.543, 5.206, 9.238], [-0.02, 5.206, 9.238], [-0.025, 3.255, 9.291], [-9.538, 3.255, 9.291], [-4.782, 0.678, 10.0], [-1.639, 0.679, 10.05], [-7.925, 0.678, 10.05], [-11.158, 0.677, 10.083], [-4.781, 2.613, 10.134], [-7.891, 2.642, 10.196], [-1.672, 2.643, 10.194], [-11.158, 2.659, 10.263], [-4.779, 4.598, 11.645], [-7.236, 0.302, 12.081], [-2.323, 0.304, 12.082], [-11.155, 0.266, 12.194], [-6.907, 2.871, 12.586], [-2.647, 2.872, 12.587], [-11.151, 2.887, 12.773], [-0.45, 1.006, 13.768], [-9.106, 1.003, 13.77], [-4.772, 1.07, 13.754], [-0.569, 3.565, 13.99], [-8.982, 3.563, 13.991], [-4.776, 3.588, 14.1], [-6.91, 4.817, 15.061], [-2.641, 4.817, 15.063], [-11.152, 4.75, 15.099], [-6.895, 2.209, 15.42], [-2.658, 2.21, 15.422], [-11.152, 2.17, 15.482], [-4.777, 0.981, 16.444], [-9.013, 0.965, 16.474], [-0.54, 0.965, 16.469], [-4.777, 3.636, 16.781], [-9.02, 3.614, 16.732], [-0.529, 3.614, 16.733], [-2.664, 0.306, 17.879], [-6.889, 0.304, 17.88], [-11.154, 0.299, 17.873], [-2.647, 2.961, 18.173], [-6.907, 2.958, 18.175], [-11.15, 2.96, 18.171], [-4.776, 1.739, 19.189], [-9.027, 1.732, 19.189], [-0.524, 1.738, 19.177], [-4.777, 4.335, 19.584], [-9.028, 4.329, 19.571], [-0.524, 4.337, 19.571], [-2.655, 0.364, 20.588], [-6.905, 0.362, 20.59], [-11.148, 0.361, 20.586], [-2.636, 2.904, 20.883], [-6.902, 2.895, 20.887], [-11.167, 2.901, 20.88], [-4.772, 1.015, 22.026], [-9.034, 1.018, 22.027], [-0.525, 1.038, 21.979], [-4.763, 3.56, 22.29], [-9.043, 3.563, 22.288], [-0.525, 3.577, 22.318]]}, "structure_relaxed_in_r2scan": {"lattice_angstrom": [[0.0, 5.194, 0.0], [-12.754, 0.0, 0.0], [-2.118, 0.006, 38.732]], "species": ["Rh", "Rh", "Rh", "Rh", "Rh", "Rh", "Sn", "Sn", "Sn", "Rh", "Rh", "Rh", "Rh", "Rh", "Rh", "Sn", "Sn", "Sn", "Rh", "Ga", "Ga", "Ga", "Ga", "N", "N", "N", "N", "N", "N", "Ga", "Ga", "N", "N", "Ga", "Ga", "Ga", "Ga", "N", "N", "Ga", "Ga", "N", "N", "N", "N", "N", "Ga", "N", "Ga", "Ga", "Ga", "Ga", "N", "Ga", "N", "Ga", "N", "Ga", "N", "Ga", "N", "Ga", "N", "Ga", "N", "Ga", "N", "Ga", "N", "Ga", "N", "Ga", "N", "Ga", "N", "Ga", "N", "Ga", "N", "Ga", "N", "Ga", "N", "Ga", "N", "Ga", "N", "Ga", "N", "Ga", "N", "Ga", "N", "Ga", "N", "Ga", "N", "Ga", "N", "Ga", "N", "Ga", "N", "Ga", "N", "Ga", "N", "Ga", "N", "Ga", "N", "Ga", "N", "Ga", "N", "Ga", "Ga", "Ga", "N", "Ga", "N", "N", "N", "N", "N", "Ga", "Ga", "N", "N", "Ga", "Ga", "Ga", "Ga", "N", "N", "Ga", "Ga", "N", "N", "N", "N", "N", "N", "Ga", "Ga", "Ga", "Ga", "Rh", "Sn", "Sn", "Sn", "Rh", "Rh", "Rh", "Rh", "Rh", "Rh", "Sn", "Sn", "Sn", "Rh", "Rh", "Rh", "Rh", "Rh", "Rh", "Sn", "Sn", "Sn", "Rh", "Rh", "Rh", "Rh", "Rh", "Rh", "Sn", "Sn", "Sn", "Rh", "Rh", "Rh", "Rh", "Rh", "Rh", "Sn", "Sn", "Sn", "Rh", "Rh", "Rh", "Rh", "Rh", "Rh", "Sn", "Sn", "Sn"], "cartesian_positions_angstrom": [[-4.787, 4.801, -15.473], [-9.046, 4.824, -15.43], [-0.523, 4.828, -15.431], [-4.786, 2.184, -15.066], [-9.034, 2.235, -15.047], [-0.535, 2.238, -15.041], [-11.162, 0.987, -14.078], [-2.622, 1.006, -13.984], [-6.949, 1.003, -13.989], [-11.159, 3.654, -13.727], [-2.705, 3.644, -13.742], [-6.868, 3.64, -13.749], [-4.786, 0.318, -12.785], [-0.553, 0.254, -12.614], [-9.015, 0.254, -12.614], [-4.784, 2.909, -12.201], [-0.844, 2.888, -12.078], [-8.727, 2.889, -12.079], [-11.162, 1.95, -11.612], [-4.783, 5.244, -10.272], [-1.508, 5.217, -10.205], [-8.058, 5.216, -10.204], [-11.16, 5.168, -10.088], [-4.783, 3.26, -10.084], [-1.537, 3.25, -10.051], [-8.029, 3.25, -10.052], [-11.16, 3.252, -9.983], [-3.157, 0.638, -9.303], [-6.409, 0.639, -9.304], [-3.167, 2.588, -9.246], [-6.4, 2.588, -9.246], [-12.742, 0.642, -9.127], [-9.578, 0.642, -9.128], [-12.749, 2.588, -9.09], [-9.571, 2.588, -9.09], [-3.184, 5.189, -7.43], [-6.382, 5.189, -7.43], [-3.183, 3.232, -7.393], [-6.383, 3.232, -7.393], [-0.003, 5.183, -7.306], [-9.562, 5.182, -7.306], [-9.568, 3.236, -7.275], [0.002, 3.237, -7.275], [-4.783, 0.635, -6.497], [-1.619, 0.637, -6.443], [-7.947, 0.637, -6.443], [-4.783, 2.598, -6.475], [-11.16, 0.637, -6.403], [-1.618, 2.592, -6.426], [-7.948, 2.592, -6.426], [-11.16, 2.586, -6.385], [-4.783, 0.003, -4.63], [-4.783, 3.234, -4.623], [-1.602, -0.0, -4.6], [-1.599, 3.239, -4.592], [-11.16, -0.004, -4.576], [-11.16, 3.241, -4.568], [-7.964, -0.0, -4.6], [-7.966, 3.239, -4.593], [-6.377, 2.599, -3.682], [-6.377, 0.642, -3.682], [-3.188, 2.599, -3.682], [-3.188, 0.642, -3.682], [0.0, 2.599, -3.682], [0.0, 0.642, -3.682], [-9.565, 2.599, -3.682], [-9.565, 0.642, -3.682], [-3.188, 0.002, -1.841], [-3.188, 3.239, -1.841], [0.0, 0.002, -1.841], [0.0, 3.239, -1.841], [-9.565, 0.002, -1.841], [-9.565, 3.239, -1.841], [-6.377, 0.002, -1.841], [-6.377, 3.239, -1.841], [-4.783, 2.599, -0.92], [-4.783, 0.642, -0.92], [-1.594, 2.599, -0.92], [-1.594, 0.642, -0.92], [-11.16, 2.599, -0.92], [-11.16, 0.642, -0.92], [-7.971, 2.599, -0.92], [-7.971, 0.642, -0.92], [-1.594, 0.002, 0.92], [-1.594, 3.239, 0.92], [-11.16, 0.002, 0.92], [-11.16, 3.239, 0.92], [-7.971, 0.002, 0.92], [-7.971, 3.239, 0.92], [-4.783, 0.002, 0.92], [-4.783, 3.239, 0.92], [-3.188, 2.599, 1.841], [-3.188, 0.642, 1.841], [0.0, 2.599, 1.841], [0.0, 0.642, 1.841], [-9.565, 2.599, 1.841], [-9.565, 0.642, 1.841], [-6.377, 2.599, 1.841], [-6.377, 0.642, 1.841], [0.0, 0.002, 3.682], [0.0, 3.239, 3.682], [-9.565, 0.002, 3.682], [-9.565, 3.239, 3.682], [-6.377, 0.002, 3.682], [-6.377, 3.239, 3.682], [-3.188, 0.002, 3.682], [-3.188, 3.239, 3.682], [-1.587, 2.598, 4.601], [-1.589, 0.644, 4.592], [-11.159, 2.602, 4.631], [-11.16, 0.639, 4.622], [-7.978, 2.598, 4.601], [-7.976, 0.644, 4.592], [-4.783, 2.595, 4.577], [-4.783, 0.646, 4.567], [-4.782, 5.188, 6.386], [-1.57, 5.195, 6.426], [-7.994, 5.195, 6.426], [-4.782, 3.24, 6.403], [-11.159, 5.2, 6.475], [-7.996, 3.24, 6.443], [-1.569, 3.24, 6.443], [-11.159, 3.238, 6.497], [-3.19, 0.647, 7.275], [-6.374, 0.647, 7.275], [-6.38, 2.593, 7.307], [-3.185, 2.593, 7.307], [-0.005, 0.641, 7.393], [-9.559, 0.641, 7.393], [-9.56, 2.598, 7.431], [-0.005, 2.599, 7.431], [-6.371, 5.196, 9.091], [-3.193, 5.195, 9.091], [-6.364, 3.249, 9.128], [-3.2, 3.249, 9.128], [-9.542, 5.195, 9.247], [-0.021, 5.195, 9.248], [-0.031, 3.246, 9.304], [-9.533, 3.245, 9.304], [-4.782, 0.666, 9.984], [-1.651, 0.664, 10.052], [-7.913, 0.664, 10.053], [-11.158, 0.673, 10.085], [-4.782, 2.583, 10.089], [-7.884, 2.63, 10.205], [-1.68, 2.63, 10.206], [-11.159, 2.658, 10.273], [-4.779, 4.558, 11.614], [-7.215, 0.302, 12.079], [-2.342, 0.302, 12.079], [-11.156, 0.323, 12.203], [-6.926, 2.861, 12.617], [-2.633, 2.862, 12.618], [-11.153, 2.926, 12.789], [-0.481, 1.056, 13.747], [-9.072, 1.051, 13.753], [-4.779, 1.068, 13.733], [-0.564, 3.613, 13.989], [-8.991, 3.608, 13.996], [-4.778, 3.595, 14.082], [-6.905, 4.842, 15.05], [-2.65, 4.845, 15.047], [-11.155, 4.79, 15.073], [-6.892, 2.237, 15.436], [-2.663, 2.241, 15.437], [-11.152, 2.212, 15.479], [-4.777, 0.994, 16.418], [-9.023, 0.988, 16.445], [-0.53, 0.989, 16.436], [-4.78, 3.652, 16.782], [-9.005, 3.638, 16.751], [-0.548, 3.638, 16.741], [-2.662, 0.304, 17.861], [-6.888, 0.3, 17.87], [-11.157, 0.288, 17.861], [-2.657, 2.957, 18.175], [-6.899, 2.954, 18.175], [-11.153, 2.953, 18.16], [-4.778, 1.729, 19.159], [-9.028, 1.727, 19.146], [-0.524, 1.732, 19.135], [-4.779, 4.329, 19.605], [-9.029, 4.324, 19.595], [-0.525, 4.326, 19.582], [-2.647, 0.36, 20.565], [-6.904, 0.355, 20.579], [-11.158, 0.356, 20.565], [-2.642, 2.9, 20.88], [-6.9, 2.883, 20.878], [-11.169, 2.896, 20.87], [-4.756, 1.039, 22.0], [-9.052, 1.039, 21.989], [-0.523, 1.052, 21.958], [-4.774, 3.583, 22.303], [-9.033, 3.582, 22.293], [-0.526, 3.588, 22.321]]}}, {"contact_face": "(011)", "contact_strains_percent": [5.2, -6.3], "area_angstrom2": 49.7, "formula": "Ga48N48Rh23Sn14", "electron_barrier_eV": 1.56, "hole_barrier_eV": 1.59, "interface_energy_J_per_m2": 1.62, "rough_electron_barriers_at_the_semiconductors_upper_and_lower_faces_from_the_field_in_its_middle_eV": [1.68, 1.44], "k_mesh": [6, 4, 1], "largest_force_eV_per_angstrom": 0.092, "relaxation_settled": true, "thickest_mixed_layer_angstrom": 0.0, "contact_atoms": 37, "contact_atoms_over_3.6_angstrom_from_the_semiconductors": 25, "structure_from_the_learned_potential": {"lattice_angstrom": [[0.0, 5.194, 0.0], [-9.565, 0.0, 0.0], [-1.149, 1.454, 34.959]], "species": ["Rh", "Rh", "Rh", "Rh", "Rh", "Sn", "Sn", "Rh", "Rh", "Rh", "Sn", "Sn", "Ga", "Ga", "N", "Ga", "N", "N", "N", "N", "Ga", "Ga", "N", "Ga", "Ga", "Ga", "N", "Ga", "N", "N", "N", "N", "N", "Ga", "Ga", "Ga", "Ga", "N", "Ga", "N", "Ga", "N", "Ga", "N", "Ga", "N", "Ga", "N", "Ga", "N", "Ga", "N", "Ga", "N", "Ga", "N", "Ga", "N", "Ga", "N", "Ga", "N", "Ga", "N", "Ga", "N", "Ga", "N", "Ga", "N", "Ga", "N", "Ga", "N", "Ga", "N", "Ga", "N", "Ga", "N", "Ga", "N", "Ga", "N", "Ga", "Ga", "Ga", "N", "N", "N", "N", "N", "Ga", "N", "Ga", "Ga", "Ga", "Ga", "N", "N", "Ga", "N", "N", "N", "N", "Ga", "Ga", "Ga", "Rh", "Sn", "Sn", "Rh", "Rh", "Sn", "Sn", "Rh", "Rh", "Sn", "Sn", "Rh", "Rh", "Rh", "Rh", "Rh", "Rh", "Rh", "Rh", "Sn", "Sn", "Sn", "Sn", "Rh", "Rh"], "cartesian_positions_angstrom": [[-2.055, 1.362, -14.838], [-7.301, 1.73, -14.815], [-2.822, 3.863, -14.674], [-6.952, 4.314, -14.633], [-0.01, 3.17, -13.706], [-4.444, 0.861, -13.397], [-9.229, 0.545, -13.239], [-2.086, 0.055, -12.516], [-6.759, 0.475, -12.297], [-4.651, 3.504, -12.304], [-7.362, 3.033, -12.171], [-2.052, 2.651, -12.072], [-1.619, 5.185, -10.122], [-4.815, 5.161, -10.121], [-4.773, 3.245, -10.117], [-7.938, 5.23, -10.098], [-7.957, 3.279, -10.064], [-1.611, 3.222, -10.015], [-9.563, 0.641, -9.232], [-3.228, 0.641, -9.206], [-9.552, 2.591, -9.216], [-6.351, 2.613, -9.197], [-6.358, 0.67, -9.164], [-3.226, 2.587, -9.166], [-9.564, 5.186, -7.366], [-3.203, 5.187, -7.354], [-9.559, 3.231, -7.367], [-6.37, 5.188, -7.325], [-6.367, 3.238, -7.348], [-3.202, 3.234, -7.336], [-1.596, 0.637, -6.457], [-7.976, 0.64, -6.444], [-4.782, 0.642, -6.424], [-1.59, 2.598, -6.443], [-7.97, 2.599, -6.44], [-4.785, 2.597, -6.416], [-4.781, -0.0, -4.588], [-4.784, 3.24, -4.589], [-1.594, 0.002, -4.605], [-1.594, 3.236, -4.605], [-7.973, 0.001, -4.597], [-7.971, 3.238, -4.602], [-6.377, 2.599, -3.682], [-6.377, 0.642, -3.682], [-3.188, 2.599, -3.682], [-3.188, 0.642, -3.682], [0.0, 2.599, -3.682], [0.0, 0.642, -3.682], [-3.188, 0.002, -1.841], [-3.188, 3.239, -1.841], [0.0, 0.002, -1.841], [0.0, 3.239, -1.841], [-6.377, 0.002, -1.841], [-6.377, 3.239, -1.841], [-4.783, 2.599, -0.92], [-4.783, 0.642, -0.92], [-1.594, 2.599, -0.92], [-1.594, 0.642, -0.92], [-7.971, 2.599, -0.92], [-7.971, 0.642, -0.92], [-1.594, 0.002, 0.92], [-1.594, 3.239, 0.92], [-7.971, 0.002, 0.92], [-7.971, 3.239, 0.92], [-4.783, 0.002, 0.92], [-4.783, 3.239, 0.92], [-3.188, 2.599, 1.841], [-3.188, 0.642, 1.841], [0.0, 2.599, 1.841], [0.0, 0.642, 1.841], [-6.377, 2.599, 1.841], [-6.377, 0.642, 1.841], [0.0, 0.002, 3.682], [0.0, 3.239, 3.682], [-6.377, 0.002, 3.682], [-6.377, 3.239, 3.682], [-3.188, 0.002, 3.682], [-3.188, 3.239, 3.682], [-1.594, 2.6, 4.593], [-1.595, 0.646, 4.58], [-7.965, 2.602, 4.609], [-7.968, 0.643, 4.596], [-4.786, 2.603, 4.612], [-4.786, 0.643, 4.598], [-1.595, 5.201, 6.408], [-7.96, 5.202, 6.435], [-4.791, 5.203, 6.436], [-1.595, 3.246, 6.426], [-7.953, 3.243, 6.456], [-4.798, 3.244, 6.462], [-3.184, 0.656, 7.312], [-0.004, 0.653, 7.308], [0.0, 2.604, 7.34], [-6.376, 0.639, 7.375], [-3.185, 2.607, 7.355], [-6.376, 2.6, 7.419], [-3.164, 5.218, 9.142], [-0.028, 5.212, 9.136], [-0.002, 3.263, 9.169], [-3.179, 3.268, 9.19], [-6.37, 5.193, 9.222], [-6.382, 3.244, 9.312], [-4.766, 0.683, 10.027], [-7.986, 0.663, 10.031], [-1.594, 0.693, 10.05], [-1.581, 2.636, 10.167], [-8.03, 2.616, 10.193], [-4.732, 2.648, 10.218], [-1.575, 4.687, 11.799], [-4.247, 0.29, 12.058], [-8.438, 5.32, 12.043], [-8.956, 2.753, 12.644], [-3.978, 2.925, 12.664], [-6.391, 2.245, 13.512], [-1.389, 1.243, 13.827], [-6.425, 4.858, 13.823], [-1.728, 3.75, 14.164], [-8.731, 3.946, 15.078], [-4.07, 4.444, 15.122], [-8.419, 1.306, 15.193], [-3.631, 1.857, 15.338], [-1.536, 5.288, 16.359], [-6.282, 3.102, 16.17], [-5.961, 0.531, 16.512], [-1.07, 2.633, 16.502], [-3.938, 3.914, 17.694], [-8.486, 4.577, 17.605], [-3.43, 1.326, 17.891], [-8.218, 1.937, 17.764], [-1.288, 3.99, 18.734], [-6.183, 4.54, 19.026], [-0.921, 1.338, 19.054], [-5.825, 1.997, 18.976]]}, "structure_relaxed_in_r2scan": {"lattice_angstrom": [[0.0, 5.194, 0.0], [-9.565, 0.0, 0.0], [-1.124, 1.446, 34.986]], "species": ["Rh", "Rh", "Rh", "Rh", "Rh", "Sn", "Sn", "Rh", "Rh", "Rh", "Sn", "Sn", "Ga", "Ga", "N", "Ga", "N", "N", "N", "N", "Ga", "Ga", "N", "Ga", "Ga", "Ga", "N", "Ga", "N", "N", "N", "N", "N", "Ga", "Ga", "Ga", "Ga", "N", "Ga", "N", "Ga", "N", "Ga", "N", "Ga", "N", "Ga", "N", "Ga", "N", "Ga", "N", "Ga", "N", "Ga", "N", "Ga", "N", "Ga", "N", "Ga", "N", "Ga", "N", "Ga", "N", "Ga", "N", "Ga", "N", "Ga", "N", "Ga", "N", "Ga", "N", "Ga", "N", "Ga", "N", "Ga", "N", "Ga", "N", "Ga", "Ga", "Ga", "N", "N", "N", "N", "N", "Ga", "N", "Ga", "Ga", "Ga", "Ga", "N", "N", "Ga", "N", "N", "N", "N", "Ga", "Ga", "Ga", "Rh", "Sn", "Sn", "Rh", "Rh", "Sn", "Sn", "Rh", "Rh", "Sn", "Sn", "Rh", "Rh", "Rh", "Rh", "Rh", "Rh", "Rh", "Rh", "Sn", "Sn", "Sn", "Sn", "Rh", "Rh"], "cartesian_positions_angstrom": [[-2.043, 1.36, -14.841], [-7.374, 1.78, -14.857], [-2.858, 3.849, -14.685], [-6.936, 4.341, -14.676], [-0.039, 3.239, -13.687], [-4.454, 0.808, -13.375], [-9.254, 0.603, -13.272], [-2.09, 0.039, -12.534], [-6.805, 0.498, -12.344], [-4.659, 3.514, -12.237], [-7.364, 3.052, -12.18], [-2.078, 2.644, -12.067], [-1.61, 5.179, -10.137], [-4.802, 5.155, -10.101], [-4.768, 3.247, -10.068], [-7.926, 5.237, -10.12], [-7.94, 3.282, -10.066], [-1.618, 3.215, -10.011], [-9.554, 0.64, -9.238], [-3.216, 0.639, -9.193], [-9.545, 2.59, -9.234], [-6.354, 2.614, -9.184], [-6.349, 0.672, -9.153], [-3.215, 2.584, -9.149], [-9.558, 5.184, -7.381], [-3.195, 5.185, -7.349], [-9.556, 3.231, -7.372], [-6.369, 5.188, -7.324], [-6.366, 3.241, -7.333], [-3.196, 3.236, -7.318], [-1.586, 0.637, -6.456], [-7.976, 0.641, -6.442], [-4.778, 0.642, -6.418], [-1.582, 2.596, -6.445], [-7.972, 2.599, -6.441], [-4.783, 2.594, -6.413], [-4.781, -0.002, -4.586], [-4.784, 3.241, -4.583], [-1.593, 0.0, -4.606], [-1.592, 3.237, -4.602], [-7.973, 0.0, -4.599], [-7.971, 3.238, -4.6], [-6.377, 2.599, -3.682], [-6.377, 0.642, -3.682], [-3.188, 2.599, -3.682], [-3.188, 0.642, -3.682], [0.0, 2.599, -3.682], [0.0, 0.642, -3.682], [-3.188, 0.002, -1.841], [-3.188, 3.239, -1.841], [0.0, 0.002, -1.841], [0.0, 3.239, -1.841], [-6.377, 0.002, -1.841], [-6.377, 3.239, -1.841], [-4.783, 2.599, -0.92], [-4.783, 0.642, -0.92], [-1.594, 2.599, -0.92], [-1.594, 0.642, -0.92], [-7.971, 2.599, -0.92], [-7.971, 0.642, -0.92], [-1.594, 0.002, 0.92], [-1.594, 3.239, 0.92], [-7.971, 0.002, 0.92], [-7.971, 3.239, 0.92], [-4.783, 0.002, 0.92], [-4.783, 3.239, 0.92], [-3.188, 2.599, 1.841], [-3.188, 0.642, 1.841], [0.0, 2.599, 1.841], [0.0, 0.642, 1.841], [-6.377, 2.599, 1.841], [-6.377, 0.642, 1.841], [0.0, 0.002, 3.682], [0.0, 3.239, 3.682], [-6.377, 0.002, 3.682], [-6.377, 3.239, 3.682], [-3.188, 0.002, 3.682], [-3.188, 3.239, 3.682], [-1.595, 2.598, 4.59], [-1.594, 0.647, 4.574], [-7.965, 2.599, 4.609], [-7.968, 0.643, 4.596], [-4.788, 2.6, 4.61], [-4.786, 0.644, 4.594], [-1.594, 5.198, 6.404], [-7.958, 5.197, 6.437], [-4.794, 5.199, 6.436], [-1.594, 3.245, 6.418], [-7.949, 3.24, 6.455], [-4.801, 3.242, 6.456], [-3.184, 0.655, 7.297], [-0.002, 0.652, 7.302], [-0.0, 2.601, 7.334], [-6.376, 0.64, 7.376], [-3.187, 2.603, 7.341], [-6.374, 2.595, 7.427], [-3.16, 5.217, 9.128], [-0.03, 5.212, 9.135], [-0.002, 3.259, 9.155], [-3.18, 3.266, 9.162], [-6.368, 5.185, 9.225], [-6.375, 3.236, 9.318], [-4.756, 0.672, 10.022], [-7.988, 0.66, 10.029], [-1.598, 0.691, 10.04], [-1.59, 2.633, 10.147], [-8.032, 2.616, 10.196], [-4.715, 2.636, 10.222], [-1.555, 4.658, 11.806], [-4.27, 0.224, 12.046], [-8.456, 5.326, 12.044], [-8.916, 2.763, 12.649], [-3.924, 2.868, 12.684], [-6.358, 2.228, 13.513], [-1.471, 1.319, 13.765], [-6.446, 4.852, 13.816], [-1.746, 3.834, 14.224], [-8.716, 3.922, 15.064], [-4.099, 4.462, 15.135], [-8.502, 1.281, 15.198], [-3.634, 1.885, 15.397], [-1.562, 5.343, 16.415], [-6.292, 3.088, 16.139], [-5.969, 0.529, 16.52], [-1.058, 2.687, 16.52], [-3.926, 3.933, 17.714], [-8.512, 4.588, 17.572], [-3.436, 1.345, 17.94], [-8.184, 1.95, 17.762], [-1.292, 4.013, 18.774], [-6.186, 4.545, 19.005], [-0.864, 1.356, 19.054], [-5.82, 2.008, 19.021]]}}], "notes_on_the_results": {"notes": ["the search could add or remove atoms at the chemical potentials given, as if from a reservoir, and the interface energy includes what that gained; had the two crystals been their only source, with pure elements left over, the same cells would give 1.74 J/m², or less if those elements reacted in turn"]}, "run_times": ["structure search with the learned potential PET-MAD, 2 runs (133 to 196 atoms): 665 to 1,257 s each on 16 vCPUs (AMD EPYC).", "r²SCAN relaxation in our DFT code, 2 runs (133 to 196 atoms): 183 to 433 s each on 16 vCPUs (AMD EPYC).", "r²SCAN single point in our DFT code (196 atoms): 1,744 s on 16 vCPUs (Intel Xeon).", "r²SCAN single point in our DFT code (133 atoms): 248 s on 16 vCPUs (AMD EPYC)."]}